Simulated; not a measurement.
{"formula": "Ti2AgC", "space_group": "R-3m", "property": "Bader charges", "method": {"name": "r²SCAN, with Bader's analysis of the density", "program": "our DFT code", "known_error": "In our tests on over 100 crystals, our DFT code's and VASP's mean charges of an element differed by 0.01 e in the median, and by about 0.3 e at most, in perchlorates, where our DFT code's match a calculation with all the electrons."}, "notes": ["A Bader charge is not an oxidation state: in a salt it's usually smaller, and in an alloy it also counts how the atoms share the space.", "Our own script averages the atoms' charges, and gives any maximum of the density on a bond between two like atoms of a non-metal or metalloid to those atoms.", "Electrons between the atoms, as in an electride, count as an atom's unless the density has a maximum there."], "caution": "The crystal's structure or ground state is in some doubt; see the notes after the results.", "values": {"mean_charges_e": {"Ti": 1.48, "Ag": -0.85, "C": -2.1}, "mean_basin_volumes_Å3": {"Ti": 10.2, "Ag": 23.1, "C": 13.1}}, "structure": {"cell": {"a": 3.042, "c": 21.157}, "sites": [["Ti", "6c", 0, 0, 0.2213], ["Ag", "3a", 0, 0, 0], ["C", "3b", 0, 0, 0.5]], "relaxed_in": "r²SCAN", "starting_structure": "a calculated one from the Alexandria database"}, "ground_state": {"method": "r²SCAN", "program": "our DFT code", "energy_above_hull_meV_per_atom": 53, "magnetic_order": "ferromagnetic", "kind_of_order_is_decided_in_this_method": false}, "notes_on_the_results": {"notes": ["The remaining notes are on the crystal's structure and ground state.", "The magnetic order is undecided, since the lowest states are too close to rank with confidence. DFT often gives a metal weak moments that the real one lacks, so this one's may not be real."]}, "run_times": {"this_property": ["Our DFT code, r²SCAN single point with Bader charges (4 atoms, 4,624 k-points, spin-polarised): 30 s on 16 vCPUs (AMD EPYC)."]}}